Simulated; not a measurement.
{"formula": "KTl2TiBr6", "space_group": "P-1", "property": "magnetic ordering temperature, exchange couplings and magnons", "method": {"name": "r²SCAN+U+rVV10 (U = 1.4 eV on Ti) fit to collinear orders' energies, with a classical Monte Carlo", "program": "The DFT code and UppASD 6.0.2", "known_error": "On oxides and fluorides with a U it was mostly too low, and came within a quarter of the measured ordering temperature for 7 of 9 in our first test but only 1 of 11 in a second, where it gave 0.1 to 2 times the measured one, and it was far too high for a ferromagnetic iodide."}, "notes": ["These values belong to the calculated collinear order, which may well not be the real one, and another order would have others.", "The couplings are from the energies of collinear orders, with the relaxed crystal held. 18 runs were made, in cells of up to 40 atoms. The k-meshes have 12 to 18 points.", "The model leaves out anisotropy, which can hold a collinear order against a small gain.", "The Curie–Weiss temperature is much rougher than an ordering temperature, and can have the wrong sign where couplings compete.", "A coupling's neighbours are the number of such pairs that an atom of its first site has, on average.", "With the same couplings, quantum spins S would have mean-field and Curie–Weiss temperatures (S + 1)/S times as large as these classical ones.", "With a U the couplings and magnons may still be too strong. Classical spins order too low, which can hide that in the temperature.", "The values leave out spin–orbit coupling.", "The remaining notes are on the crystal's structure and ground state.", "In our tests on five chlorides and bromides, the gap in r²SCAN with a U was up to 1.5 eV too narrow.", "r²SCAN+U+rVV10 can choose the wrong magnetic order, or give one to a crystal that really has none.", "A U can give moments to a compound with one d electron that really has none, as it does the metal SrVO₃, and VO₂, whose ions really pair.", "With a U, an order of the d orbitals can distort a crystal far more than it really does."], "caution": "Some of these results are doubtful; see the notes after them.", "structure": {"cell": {"a": 7.365, "b": 7.457, "c": 7.489, "alpha": 66.48, "beta": 66.64, "gamma": 66.59}, "sites": [["K", "1a", 0, 0, 0], ["Tl", "2i", 0.2643, 0.2561, 0.2677], ["Ti", "1h", 0.5, 0.5, 0.5], ["Br", "2i", 0.1779, 0.3682, 0.6893], ["Br", "2i", 0.3014, 0.8205, 0.6336], ["Br", "2i", 0.3719, 0.6944, 0.1796]], "relaxed_in": "r²SCAN+U+rVV10 (U = 1.4 eV on Ti)", "starting_structure": "a calculated one from the Alexandria database"}, "values": {"curie_temperature_K": null, "mean_field_temperature_K": null, "curie_weiss_temperature_K": 0.05, "model_keeps_the_order": false, "magnon_bandwidth_meV": null, "mean_spins_with_what_they_induce_μB": {"Ti": 1.0}, "chief_couplings": [{"pair": "Ti–Ti", "distance_Å": 7.37, "neighbours": 2, "J_meV": -0.02}, {"pair": "Ti–Ti", "distance_Å": 7.46, "neighbours": 2, "J_meV": -0.03}, {"pair": "Ti–Ti", "distance_Å": 7.49, "neighbours": 2, "J_meV": 0.05}, {"pair": "Ti–Ti", "distance_Å": 8.14, "neighbours": 2, "J_meV": 0.0}, {"pair": "Ti–Ti", "distance_Å": 8.16, "neighbours": 2, "J_meV": 0.01}, {"pair": "Ti–Ti", "distance_Å": 8.19, "neighbours": 2, "J_meV": 0.0}]}, "ground_state": {"method": "r²SCAN+U+rVV10", "program": "dft", "energy_above_hull_meV_per_atom": 19, "magnetic_order": "ferromagnetic", "kind_of_order_is_decided_in_this_method": false}, "notes_on_the_results": {"notes": ["They are fitted to E = −Σ J e·e over pairs of unit vectors, so a positive J favours parallel spins. There are 6 couplings, out to 8.2 Å, which take in those of longer bonds. The fit misses the energies by 0.00 meV per spin, where those energies span 0.20 meV per spin. One of the orders lies 0.08 meV per spin below the calculated order.", "All of one atom's couplings add up to: Ti +0.01 meV.", "Cooled in UppASD, the model ends in another collinear order, 0.07 meV per spin below this order. That gain is 91.9% of the cooled state's energy. In that state the Ti–Ti pairs at 7.37 Å that are parallel in this order have a mean cosine of −1.00, and the Ti–Ti pairs at 7.46 Å that are parallel in this order have a mean cosine of −1.00.", "In a classical Monte Carlo (UppASD) the cooled state orders at 0.35 K, against 0.62 K in mean field. Since that state isn't the collinear order that was calculated, neither of its temperatures is given as a value. In one direction the order has next to no stiffness, so the Monte Carlo's figure depends much on the shape of the sample that was simulated, and isn't given as a value.", "The remaining notes are on the crystal's structure and ground state.", "The crystal's relaxation began in space group R3 with 10 atoms in the primitive cell, and didn't keep that symmetry.", "The magnetic order is undecided, since the lowest states are too close to rank with confidence. The spins lie 7.4 Å or more apart and hardly couple, so they would be paramagnetic at all but the lowest temperatures.", "The gap depends on the order: in r²SCAN+U+rVV10 and on the same k-points, another state, with opposed spins and no net moment, has a gap that is 0.21 eV wider."]}, "run_times": {"this_property": ["r²SCAN+U+rVV10 single point, 18 runs (spin-polarised): from 8 s (20 atoms, 18 k-points) to 88 s (40 atoms, 12 k-points) on 16 vCPUs, summing to 8.3 min.", "UppASD, classical Heisenberg Monte Carlo temperature scan with the model's ground state (1 spin and 6 couplings per cell, supercells of some thousands of spins): 25 s on 16 vCPUs (AMD EPYC).", "Together these used 2.3 vCPU-hours."]}}